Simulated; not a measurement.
{"formula": "CaWO4", "space_group": "I4_1/a", "property": "point defect", "of": {"defect": "Gd on Ca's site"}, "method": {"name": "HSE06 supercell at one k-point, with the atoms held where r²SCAN left them after a search in PBEsol, and corrected for its size, with the 4f electrons of Gd held in the core, as many as Gd³⁺ has", "program": "VASP 6.6.1, with our DFT code for the band gap and the permittivities, and pydefect 0.10.1 for the correction", "known_error": "This sort of defect wasn't checked systematically, but donors' levels deeper than 0.1 eV were 0.3 eV from measured ones on average, and anion vacancies' 0.5 eV; any level at which the 4f shell of Gd gains or loses an electron is missing, and so is any charge that needs one."}, "notes": ["Charges from +1 to −1 were calculated, in a supercell of 60 atoms whose images lie 10.0 Å apart. There, at one mean-value k-point, away from Γ, VASP relaxed eight defect structures with PBEsol, and then, with r²SCAN, the best at each charge that the defect held. A relaxation stops, often at its first step in the second functional, once it is predicted to gain under 4 meV more in the first or 8 meV in the second, and that gain is counted. One that runs out of steps may have up to 50 meV left. The size correction (after Kumagai and Oba) uses a static permittivity of 9.3 to 10.9 by axis.", "Only the nearest neighbours are listed, so longer bonds may be left out.", "In such a compound of W, HSE06's gap may be too wide as well as too narrow, and the levels' depths err with it.", "The remaining notes are on the crystal's structure and ground state.", "In a wide-gap oxide of Ti, V, Nb, Ta, Mo or W, the gap in r²SCAN is typically 0 to 15% below the measured edge of absorption, by our tests."], "caution": "Some of these results are doubtful; see the notes after them.", "values": {"host_band_gap_eV": 5.69, "stable_charges": [1, 0], "further_charges_may_be_stable": true, "transition_levels": [{"charges": "+1/0", "above_valence_band_eV": 4.91, "below_conduction_band_eV": 0.77}]}, "structure": {"origin_choice": 2, "cell": {"a": 5.243, "c": 11.342}, "sites": [["Ca", "4a", 0, 0.25, 0.125], ["W", "4b", 0, 0.25, 0.625], ["O", "16f", 0.1533, 0.0086, 0.711]], "relaxed_in": "r²SCAN", "starting_structure": "a measured one from the Crystallography Open Database"}, "ground_state": {"method": "r²SCAN", "program": "our DFT code", "energy_above_hull_meV_per_atom": 0, "magnetic_order": "none"}, "notes_on_the_results": {"notes": ["VASP then ran HSE06 on two of the defect's structures and on the perfect cell, with the atoms held. Those are the states that were stable in r²SCAN or might become so, and the hybrid hasn't tested any other charge. The valence-band top is the perfect cell's highest level, moved by r²SCAN's step from its k-point to the true top, and the gap of 5.7 eV is HSE06's by our DFT code. These values leave out spin–orbit coupling, which narrows the ground state's gap by 0.04 eV.", "As the Fermi level rises through the gap, the defect's charge goes from +1 to 0. (+1/0) lies 4.91 eV above the valence-band top and 0.77 eV below the conduction-band bottom. No negative state was found to be stable in the gap (but no starting structure put a second electron into the first one's distortion).", "Counting from the valence-band top, the study from r²SCAN's energies, in the same gap, has (+1/0) at 4.44 eV. That study's energy at a charge of 0 isn't plain r²SCAN's, whose self-interaction tends to spread a carrier. The trapped electron's energy is taken from its orbital, as calculated in the same structure without that carrier.", "At a charge of +1, it has 8 O at 2.39 Å, where Ca had 8 O at 2.44 to 2.47 Å. At a charge of 0, with one unpaired electron and 80% of the atoms' spin on one W, it has 8 O at 2.28 to 2.41 Å, where Ca had 8 O at 2.44 to 2.47 Å.", "With self-interaction taken out, the study in r²SCAN traps an electron 1.24 eV from the conduction-band bottom, at a charge of 0. Methods can differ by half an eV or more on such a carrier, even on one structure.", "The 4f electrons of Gd are held in the core, so any band edge, level or trapping that they would bring is left out. At a charge of −1 the extra electrons spread widely from each of the search's usual starting structures that settled in PBEsol, whose conduction band lies too low. So four distorted starting structures were relaxed again at a k-point where that band lies 0.13 eV higher. None gave a settled structure with those electrons localised in the gap. A DX centre isn't ruled out.", "The remaining notes are on the crystal's structure and ground state.", "An estimate puts this formula's other structure higher. It rests on a stored DFT result in our DFT code's r²SCAN+rVV10, shifted by a fit to the scale of our DFT code's r²SCAN. Only the shift depends on a structure that a learned potential relaxed."]}, "run_times": {"this_property": ["Our DFT code, r²SCAN single point (12 atoms, 75 k-points): 6 s on 4 vCPUs (AMD EPYC).", "Our DFT code, HSE06 single point with band energies (12 atoms, 32 k-points, bands at 1 k-point): 16 s on 16 vCPUs (AMD EPYC).", "Our DFT code, r²SCAN single point with band energies (12 atoms, 128 k-points, bands at 4 k-points): 9 s on 4 vCPUs (AMD EPYC).", "Our DFT code, r²SCAN DFPT Γ-point phonons, permittivity and Born charges with their ground state (12 atoms, 75 k-points, further k-points of its own for the field's response): 15 s on 16 vCPUs (AMD EPYC).", "pydefect, finite-size charge corrections, 16 runs: 2 to 3 s each on 4 vCPUs, summing to 34 s.", "Its runs, timed or not, include those on the perfect crystal, and the semilocal search for the defect's structures."]}}